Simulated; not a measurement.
{"formula": "V2CrGe", "space_group": "P4_2/mmc", "property": "surface energy and work function", "of": {"face": "(0 0 1)", "termination": "half a plane of Cr, with V2Ge at 1.18 Å beneath it as cut"}, "method": {"name": "r²SCAN on a slab", "program": "dft", "known_error": "In our r²SCAN tests on four faces of Fe and Ni, work functions were 0.25 to 1.0 eV too low, and Fe's mean surface energy matched measurement; other magnets' are untested."}, "notes": ["The slab was started in the crystal's magnetic order, and no other was tried at the face.", "The surface stress is rough: in our test on one face of a metal, it went from 0.8 to 1.9 N/m with the mesh and the thickness.", "The moments are sizes, for each element's outermost atoms, however deep those lie. Each is within a sphere whose radius is about 0.4 of its atom's shortest bond, so a change in that bond at the face changes the value by that alone.", "The cut leaves half of one plane on each side, and a face that ends in a whole plane can have very different values.", "The slab is bare and stoichiometric. A learned potential (PET-OMat) chose its cut and starting positions, from which r²SCAN relaxed it. A reconstruction may have been missed, and no other thickness was tried.", "The remaining notes are on the crystal's structure and ground state.", "r²SCAN puts the magnetic metals Cr, Fe and Co too low in energy beside many of their compounds, so one that has been made can seem unstable, most of all where that element is among its competing phases.", "r²SCAN can give a metal moments that are too large, or that the real one lacks, and can choose the wrong order."], "values": {"surface_energy_J_per_m2": 2.33, "work_function_eV": 3.96, "tensile_surface_stress_averaged_over_directions_N_per_m": 1.1, "outer_atoms_move_out_from_slab_middle_A": {"Cr": 0.0}, "moment_within_spheres_of_topmost_atoms_μB": {"Cr": 3.3}, "their_moment_within_spheres_in_the_crystal_μB": {"Cr": 1.82}}, "structure": {"cell": {"a": 4.698, "c": 4.699}, "sites": [["V", "4j", 0.247, 0, 0], ["Cr", "2f", 0.5, 0.5, 0.25], ["Ge", "2c", 0, 0.5, 0]], "relaxed_in": "r²SCAN", "starting_structure": "a calculated one from the Open Quantum Materials Database", "slab": {"atoms": 48, "thickness_A": 14.1, "surface_cell": {"a": 6.64, "b": 6.64, "gamma": 90.0}}}, "ground_state": {"method": "r²SCAN", "program": "dft", "energy_above_hull_meV_per_atom": 19, "magnetic_order": "antiferromagnetic"}, "notes_on_the_results": {"notes": ["The cut breaks 18.1 V–Cr (2.88 Å), 18.1 V–Ge (2.63 Å), 18.1 V–V (2.87 Å), 9.1 Cr–Ge (2.63 Å) and 4.5 Cr–Cr (2.35 Å) bonds per nm², for the two new faces together.", "Another cut of this face gives 2.42 J/m², as the mean of its two sides."]}, "run_times": {"this_property": ["The learned potential PET-OMat, first guess at the structure, which DFT may not use (16 atoms): 13 s on 4 vCPUs (AMD EPYC).", "The learned potential PET-OMat, screening and relaxations of candidate slabs, 3 runs (at most 96 atoms): from 58 s (1 face) to 4.3 min (10 faces) on 16 vCPUs (AMD EPYC), summing to 6.7 min.", "r²SCAN relaxation in a fixed cell, 6 runs (spin-polarised, cell with vacuum): from 4.4 min (48 atoms, 36 k-points, 6 steps) to 20 min (64 atoms, 25 k-points, 9 steps) on 16 vCPUs (Intel Xeon), summing to 61 min.", "r²SCAN single point, 9 runs (spin-polarised): from 40 s (16 atoms, 1,134 k-points) to 12 min (64 atoms, 49 k-points, cell with vacuum) on 16 vCPUs, summing to 45 min.", "Together these used 30 vCPU-hours.", "These runs were for 6 cuts of its faces together."]}}